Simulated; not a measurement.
{"formula": "CuAu4Al", "space_group": "Cmmm", "property": "relaxed structure and formation energy", "method": {"name": "r²SCAN", "program": "our DFT code", "known_error": "On alloys and other crystals with few anions or none in our tests, it missed measured formation enthalpies by 0.05 eV per atom and volumes by 1.5% on average. Its competing phases and elements may have used any of our builds. Put on one zero, their energies agreed within 0.13 meV per atom in nine of ten, but about one magnetic run in fifty ended in another state."}, "notes": ["A learned potential took the relaxation's first steps, and DFT finished it. No distortion of lower symmetry was looked for, except any that an order of spins or orbitals brings, so the crystal may be unstable against one.", "The values with spin–orbit coupling rest on a further run, with no atom moved. All the others leave it out. In our tests on six compounds, our DFT code and VASP differed by 0.01 eV per atom on average in the coupling's effect on the formation energy.", "The hull is built from a list of measured and predicted phases of these elements, in the same method. Most of those were relaxed by a learned potential and then loosely by DFT, which in a few left the potential's cell as it was.", "In our tests the cohesive energies of 22 transition metals missed by 0.4 eV per atom on average, and a compound carries its elements' errors in proportion.", "The states at the Fermi level are averaged over about 0.1 eV.", "A label such as Au1 counts that element's sites, in the structure's order.", "The formation energy is relative to fcc Cu, fcc Au and fcc Al.", "Our list of phases has no other structure of this formula, so none was compared."], "values": {"formation_energy_eV_per_atom": -0.132, "energy_above_hull_meV_per_atom": 62, "cohesive_energy_eV_per_atom": 3.66, "band_gap_eV": 0.0, "states_at_fermi_level_per_eV_per_atom": 0.3, "unenhanced_sommerfeld_coefficient_mJ_per_K2_per_mol_of_atoms": 0.72, "density_g_per_cm3": 14.19, "volume_Å3_per_atom": 17.13, "magnetic_order": "none", "formation_energy_with_spin_orbit_eV_per_atom": -0.144, "band_gap_with_spin_orbit_eV": 0.0, "states_at_fermi_level_with_spin_orbit_per_eV_per_atom": 0.31, "dimensions_of_bonding": 3, "is_polar": false, "nearest_neighbours_Å": {"Au–Al": 2.58, "Cu–Au": 2.71}, "neighbours": {"Cu": "10 Au (2 at 2.71, 6 at 2.86 and 2 at 2.89 Å) and 2 Cu at 2.73 Å [cuboctahedron]", "Au1 and Au2": "4 Al at 2.64 to 2.66 Å and 6 Au (4 at 2.86 and 2 at 3.34 to 3.35 Å)", "Au3 and Au5": "2 Al at 2.58 to 2.61 Å, 7 Au (6 at 2.86 to 2.87 and 1 at 3.34 to 3.35 Å) and 2 Cu at 2.86 to 2.89 Å", "Au4": "6 Cu (2 at 2.71 and 4 at 2.86 Å) and 6 Au (2 at 2.74 and 4 at 2.87 Å) [cuboctahedron]", "Al": "8 Au at 2.58 to 2.66 Å [cube]"}, "shortest_distances_of_other_pairs_Å": {"Al–Al": 3.43}, "lowest_mixture_of_other_formulas": [{"formula": "Cu2Au6Al", "space_group": "Fmmm", "share_of_atoms": 0.667, "formation_energy_eV_per_atom": -0.151, "structure_is_by_analogy": true}, {"formula": "Au8Al3", "space_group": "R-3c", "share_of_atoms": 0.204, "formation_energy_eV_per_atom": -0.274, "structure_is_from": "the Materials Project"}, {"formula": "CuAu4Al2", "space_group": "R-3m", "share_of_atoms": 0.13, "formation_energy_eV_per_atom": -0.293, "structure_is_from": "Alexandria"}], "energy_above_that_mixture_meV_per_atom": 62}, "structure": {"cell": {"a": 4.065, "b": 25.225, "c": 4.01}, "sites": [["Cu", "4i", 0, 0.286, 0], ["Au", "2a", 0, 0, 0], ["Au", "2c", 0.5, 0, 0.5], ["Au", "4i", 0, 0.1324, 0], ["Au", "4j", 0, 0.2135, 0.5], ["Au", "4j", 0, 0.3671, 0.5], ["Al", "4j", 0, 0.0679, 0.5]], "relaxed_in": "r²SCAN", "before_relaxation": {"source": "a calculated one from the Alexandria database", "space_group": "Cmmm", "cell": {"a": 4.155, "b": 25.011, "c": 4.098}, "sites": [["Cu", "4i", 0, 0.2869, 0], ["Au", "2a", 0, 0, 0], ["Au", "2c", 0.5, 0, 0.5], ["Au", "4i", 0, 0.1319, 0], ["Au", "4j", 0, 0.2134, 0.5], ["Au", "4j", 0, 0.3678, 0.5], ["Al", "4j", 0, 0.0674, 0.5]]}}, "notes_on_the_results": {"notes": ["No lower state came from starting with parallel spins."]}, "run_times": {"relaxation_and_ground_state": ["The learned potential PET-MAD, first guess at the structure, which DFT may not use (12 atoms): 15 s on 4 vCPUs (AMD EPYC).", "Our DFT code, r²SCAN single point, 4 runs (12 atoms): from 13 s (144 k-points, light settings) to 25 s (144 k-points, spin-polarised, light settings) on 4 vCPUs (AMD EPYC), summing to 80 s.", "Our DFT code, r²SCAN single point (12 atoms, 528 k-points): 9 s on 16 vCPUs (AMD EPYC).", "Our DFT code, r²SCAN relaxation, 2 runs (12 atoms): 22 s (196 k-points, 12 steps) and 26 s (528 k-points, 7 steps) on 16 vCPUs (AMD EPYC).", "Our DFT code, r²SCAN single point with band energies (12 atoms, 200 k-points, bands at 204 k-points): 10 s on 16 vCPUs (AMD EPYC).", "Our DFT code, r²SCAN single point with density of states (12 atoms, 100 k-points, 800-point k-mesh for the density of states): 17 s on 16 vCPUs (AMD EPYC).", "Our DFT code, r²SCAN+SOC single point with density of states (12 atoms, 100 k-points, 800-point k-mesh for the density of states): 51 s on 16 vCPUs (AMD EPYC).", "Together these used 42 vCPU-minutes."]}}